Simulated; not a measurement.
{"formula": "ZnSnN2", "space_group": "I-42d", "property": "Bader charges", "method": {"name": "r²SCAN, with Bader's analysis of the density", "program": "our DFT code", "known_error": "In our tests on over 100 crystals, our DFT code's and VASP's mean charges of an element differed by 0.01 e in the median, and by about 0.3 e at most, in perchlorates, where our DFT code's match a calculation with all the electrons."}, "notes": ["A Bader charge is not an oxidation state: in a salt it's usually smaller, and in an alloy it also counts how the atoms share the space.", "Our own script averages the atoms' charges, and gives any maximum of the density on a bond between two like atoms of a non-metal or metalloid to those atoms.", "The values leave out spin–orbit coupling."], "caution": "The crystal's structure or ground state is in some doubt; see the notes after the results.", "values": {"mean_charges_e": {"Zn": 1.11, "Sn": 1.99, "N": -1.55}, "mean_basin_volumes_Å3": {"Zn": 11.1, "Sn": 13.9, "N": 14.4}}, "structure": {"cell": {"a": 4.746, "c": 9.574}, "sites": [["Zn", "4a", 0, 0, 0], ["Sn", "4b", 0, 0, 0.5], ["N", "8d", 0.2469, 0.25, 0.125]], "relaxed_in": "r²SCAN", "starting_structure": "a calculated one from the Open Quantum Materials Database"}, "ground_state": {"method": "r²SCAN", "program": "our DFT code", "energy_above_hull_meV_per_atom": 8, "magnetic_order": "none"}, "notes_on_the_results": {"notes": ["The remaining notes are on the crystal's structure and ground state.", "The crystal lies 8 meV per atom above another structure of this formula, one from the Materials Project in space group Pna2_1.", "In r²SCAN, a gap as narrow as this crystal's is often half the real one, or less."]}, "run_times": {"this_property": ["Our DFT code, r²SCAN single point with Bader charges (8 atoms, 400 k-points): 13 s on 4 vCPUs (AMD EPYC)."]}}